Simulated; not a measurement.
{"formula": "CuCrHfS4", "space_group": "P2/m", "property": "relaxed structure and formation energy", "method": {"name": "r²SCAN", "program": "dft", "known_error": "On compounds other than oxides and halides in our tests, it missed measured formation enthalpies by 0.06 eV per atom and volumes by 1.6% on average. Its competing phases and elements may have used any of our builds. Put on one zero, their energies agreed within 0.13 meV per atom in nine of ten, but about one magnetic run in fifty ended in another state."}, "notes": ["A learned potential took the relaxation's first steps, and DFT finished it. No distortion of lower symmetry was looked for, except any that an order of spins or orbitals brings, so the crystal may be unstable against one.", "The values with spin–orbit coupling rest on a further run, with no atom moved and the spins started along c. All the others leave it out.", "The hull is built from a list of measured and predicted phases of these elements, in the same method. Most of those were relaxed by a learned potential and then loosely by DFT, which in a few left the potential's cell as it was.", "In our tests the cohesive energies of 22 transition metals missed by 0.4 eV per atom on average, and a compound carries its elements' errors in proportion.", "A label such as S1 counts that element's sites, in the structure's order.", "Its gap is called direct or indirect in the zone of the magnetic cell, which is twice as large as the crystal's primitive cell and folds its bands.", "r²SCAN can choose the wrong magnetic order, or give one to a crystal that really has none."], "caution": "Some of these results are doubtful; see the notes after them.", "structure": {"cell": {"a": 5.864, "b": 3.559, "c": 6.082, "beta": 91.62}, "sites": [["Cu", "1a", 0, 0, 0], ["Cr", "1d", 0.5, 0, 0], ["Hf", "1h", 0.5, 0.5, 0.5], ["S", "2m", 0.2542, 0, 0.3174], ["S", "2n", 0.2598, 0.5, 0.8403]], "relaxed_in": "r²SCAN", "before_relaxation": {"source": "a calculated one from the Materials Project", "space_group": "P2/m", "cell": {"a": 5.968, "b": 3.576, "c": 6.05, "beta": 92.58}, "sites": [["Cu", "1a", 0, 0, 0], ["Cr", "1d", 0.5, 0, 0], ["Hf", "1h", 0.5, 0.5, 0.5], ["S", "2m", 0.2575, 0, 0.3126], ["S", "2n", 0.2637, 0.5, 0.8386]]}}, "values": {"formation_energy_eV_per_atom": -1.173, "energy_above_hull_meV_per_atom": 81, "cohesive_energy_eV_per_atom": 4.82, "band_gap_eV": 0.49, "gap_is_direct": true, "least_direct_gap_eV": 0.49, "density_g_per_cm3": 5.53, "volume_Å3_per_atom": 18.12, "magnetic_order": "antiferromagnetic", "kind_of_order_is_decided_in_this_method": true, "net_moment_μB_per_formula_unit": 0.0, "formation_energy_with_spin_orbit_eV_per_atom": -1.171, "band_gap_with_spin_orbit_eV": 0.49, "dimensions_of_bonding": 3, "is_polar": false, "nearest_neighbours_Å": {"Cu–S": 2.41, "Cr–S": 2.44, "Hf–S": 2.53}, "neighbours": {"Cu": "6 S (2 at 2.41 and 4 at 2.55 Å) and 2 Cr at 2.93 Å [CuS₆ octahedron, angles 87 to 93°]", "Cr": "6 S (2 at 2.44 and 4 at 2.45 Å) and 2 Cu at 2.93 Å [CrS₆ octahedron, angles 87 to 93°]", "Hf": "6 S (4 at 2.53 and 2 at 2.54 Å) [HfS₆ octahedron]", "S1": "1 Cu at 2.41 Å, 1 Cr at 2.44 Å and 2 Hf at 2.53 Å", "S2": "2 Cr at 2.45 Å, 1 Hf at 2.54 Å and 2 Cu at 2.55 Å"}, "shortest_distances_of_other_pairs_Å": {"Cr–Hf": 3.52, "Cu–Cu": 3.56, "Cr–Cr": 3.56, "Hf–Hf": 3.56}, "lowest_mixture_of_other_formulas": [{"formula": "Cu2Cr3HfS8", "space_group": "Pmna", "share_of_atoms": 0.667, "formation_energy_eV_per_atom": -1.072, "structure_is_by_analogy": true}, {"formula": "HfS2", "space_group": "P-3m1", "share_of_atoms": 0.286, "formation_energy_eV_per_atom": -1.804, "structure_is_from": "the Materials Project"}, {"formula": "Cu", "share_of_atoms": 0.048}], "energy_above_that_mixture_meV_per_atom": 57}, "notes_on_the_results": {"notes": ["Through its 6 S, Cu shares faces with 2 Cr, edges with 2 Cu, and corners with 4 Cr and 8 Hf. Through its 6 S, Cr shares faces with 2 Cu, edges with 2 Cr and 4 Hf, and corners with 4 Cu. Through its 6 S, Hf shares edges with 4 Cr and 2 Hf, and corners with 8 Cu.", "The formation energy is relative to fcc Cu, antiferromagnetic bcc Cr, hcp Hf and orthorhombic S₈.", "The crystal lies 81 meV per atom above another structure of this formula, one from the Materials Project in space group Imma. That structure has a formation energy of −1.254 eV per atom and 18.6 Å³ per atom, and is listed with 14 atoms in its primitive cell. On its own mesh of k-points, that structure's gap is 0.5 eV in r²SCAN (a full calculation may find another magnetic order, and a gap that differs by about 1 eV).", "Without a U, the gap in r²SCAN of a compound with moments on an open d shell can be several times too narrow."]}, "run_times": {"relaxation_and_ground_state": ["The learned potential PET-OMat, first guess at the structure, which DFT may not use (7 atoms): 9 s on 4 vCPUs (AMD EPYC).", "r²SCAN single point, 15 runs: from 4 s (7 atoms, 144 k-points, light settings) to 30 s (7 atoms, 336 k-points, spin-polarised) on 4 vCPUs, summing to 3.4 min.", "r²SCAN single point, 5 runs (spin-polarised): from 7 s (7 atoms, 384 k-points) to 27 s (28 atoms, 36 k-points, light settings) on 16 vCPUs, summing to 85 s.", "r²SCAN relaxation (7 atoms, 150 k-points, spin-polarised, 6 steps): 20 s on 16 vCPUs (Intel Xeon).", "r²SCAN single point with band energies, 3 runs (14 atoms, 168 k-points, spin-polarised): from 17 s (bands at 31 k-points) to 39 s (bands at 159 k-points) on 16 vCPUs, summing to 78 s.", "r²SCAN single point with band energies (14 atoms, 48 k-points, bands at 12 k-points, spin-polarised): 31 s on 4 vCPUs (Intel Xeon).", "r²SCAN+SOC single point with band energies (14 atoms, 48 k-points, bands at 12 k-points): 14 s on 16 vCPUs (AMD EPYC).", "Together these used 69 vCPU-minutes."]}}